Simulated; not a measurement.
{"title": "the first reaction of F₂ near the Ge–Ge dimer bond of (*Ge)₂(*GeCl)GeCl, on Ge(100)-(2×1), with one Cl on each dimer atom", "sort": "an etchant's first reaction at a bond", "process": "chemical etching, by neutral molecules or atoms in a vacuum, with no ions, light or solvent", "equation": "the surface + F₂(g) → F (on a further Ge51 and a further Ge56) + F (on its neighbour Ge52), with the surface's Ge51–Ge56 parted", "notation": "A star marks an atom that is bound to the rest of the solid, a dot a dangling bond, and (g) one molecule or atom in the gas.", "surface": "Ge(100)-(2×1), with one Cl on each dimer atom.", "molecules": ["F₂, fluorine"], "method": {"slab": "The slab was cut from the bulk crystal, with 7 atomic layers and an H-capped back. The lowest 2 layers and their H are held. For this record DFT relaxed all but the 32 held atoms of the slab's 80 (Ge₅₆H₁₆Cl₈), in a periodic cell of 11.31 by 11.31 Å at 90° (1.28 nm²) that is 27.5 Å high. The cell's sides and the held atoms' places were set beforehand, with our DFT code, another plane-wave PAW code.", "dft": "Plane-wave PAW DFT in VASP 6.6.1, with a cutoff of 500 eV, a 2×2 mesh of k-points shifted from Γ by 0.5 and 0.5 of a step, Gaussian smearing of 0.01 eV and a dipole correction. Each gas is one molecule in a box, at the same cutoff. The PAW datasets are VASP's Cl_h, F_GW_new, Ge_GW, Ge_d and H_GW, whose projectors are applied in real space on slabs. Of an element's two, the one with the d shell as valence is for its atoms in the bonds that the search named, those that leave, those bound to N, O or F before the step, and a gas's. Structures were converged on r²SCAN+rVV10's own forces, to 0.045 eV/Å unless a doubt says otherwise, by our optimiser, in which a learned potential only chooses the next point. Each energy is then a single point from a fresh start, with its total moment held at a whole number. Where a closed shell on a slab had orbitals that polarise easily, or a narrow gap, a start with opposed moments was tried too, and a triplet if that won, if the gap was narrow or, in r²SCAN+rVV10, if one atom had filled and empty levels close together. A molecule with a small gap was tried at other total moments. Other methods began from r²SCAN+rVV10's moments, and on a slab kept an open shell's total. The lowest state is given, and that search can miss a lower one. The values in HSE06-D3(BJ), rev-vdW-DF2 and RPBE are such single points on r²SCAN+rVV10's structures, and not those methods' own minima or saddles. RPBE has no dispersion term, so can put a state that dispersion binds, as it does a large adsorbed molecule, far too high. Short launches in RPBE start each run, seed its spins, and print the charges of r²SCAN+rVV10's orbitals, which they then hold still. Their energies and forces, of which VASP can warn, aren't used. HSE06's exact exchange is on VASP's coarser grid (PRECFOCK = Fast), which by an estimate puts about 1% of such cases off by 0.02 to 0.05 eV, or over 10% of a small value.", "search": "Paths were searched with the potential PET-MAD (PET-MAD-S 1.6, learned from r²SCAN without spin), with D3(BJ) added. From 3 choices of reacting atoms it relaxed 176 poses with the bonds half made, tried to climb from 30 of them to saddles, and drove the bonds from 10 other starts, and found 15 paths, repeats included. The choices were of these sorts: end on; side on. 4 of the lowest paths were then tried in DFT. The record gives one that runs downhill from the gas if there is one, and otherwise the lowest, preferring those without side reactions. A lower path, or another reaction altogether, may exist. Any barrier between the gas and the path's start wasn't searched for in DFT. Beside those counts, a second search from 40 new starts, with another learned potential, offered DFT no further path. Paths that begin after some other reaction were refused. DFT also relaxed an adsorbed form that an earlier search had met on this surface, for this step or another. That gave the adsorbed complex.", "zero_point_terms": "They are harmonic, from the vibrations of 10 atoms at and around the reacting bonds, with all the others held. DFT's are from central differences of 0.03 Å, which soften the turning of an X–H, so that a free H₂'s or HF's reads up to about 200i cm⁻¹. "}, "known_errors": ["Where 17 saddles from the same search were set against experiments, mostly for small molecules on silicon and metals, r²SCAN+rVV10's energy from the gas was off by 0.38 eV on average (70% of their mean size), and too low in 16. Against seven measured activation energies of eliminations from silanes, halodisilanes and germanes in the gas, r²SCAN+rVV10 with zero-point terms was off by 0.18 eV on average (8%), and missed our mark on the changes between like reactions (0.28 eV off, or about 100% of their mean size). On those molecules ωB97M-V (7%) and CCSD(T) (5%) met our marks. The highest step of one atom's removal didn't predict the measured activation energies of eight whole etches of Si and SiO₂, and missed our mark. Three of those, all by halogens or their atoms, had a stage for which no path to a stable product was found, and the other five were off by 0.8 eV on average (about 80%). These checks, and any counts of repeated searches, are from calculations in our DFT code, another code. The quickest 26 of 28 steps that were searched afresh in both codes had the same sort of outcome, though in one a search found only a part of the path. Their r²SCAN+rVV10 barriers and other energies differed by a mean 0.018 eV (under 2%), and by at most 0.05 eV but for two reaction energies (0.13 and 0.28 eV), whose searches probably found different products. The other 2 weren't compared.", "In a random 44 steps with a whole barrier, a harder search from another seed moved that by a mean 0.04 eV (3%), and lowered no highest saddle by over 0.05 eV, but in two it found only a barrier 0.3 or 0.5 eV (5 or 48%) higher. Of eight with a partial or stray path, it lowered one by 1.05 eV (75% of those barriers' mean). Of 11 with no barrier, it gave a saddle in one. ", "Energies are electronic ones, extrapolated to no smearing, with no zero-point, thermal or entropy terms and no spin–orbit coupling. They hold for this slab and coverage, and the slab's size wasn't varied for this case.", "Only this bond was searched, so the etchant may react more easily at another. "], "doubts": ["Some of these results are doubtful; see the notes after them."], "reacting_bonds": {"mechanism_searched": "A search for the cleavage of just this bond found no path from the whole etchant and surface. So this one asked only for one F–F bond's parting beside it, and the equation tells what followed.", "how_the_search_began": "side on", "bonds_to_break": ["F81–F82"], "pairs_that_the_search_drew_together": ["Ge49–F81", "Ge52–F82"], "bonds_free_to_break_or_stay": ["Ge49–Ge52"]}, "outcome": "No barrier was found along this path. DFT followed it downhill to the reacted state. It starts 0.14 eV below the reactants apart, with the gas's nearest atom 2.7 Å from one of the surface's. That took a rough scan of the bonds' lengths out of a shallow minimum, which rose by no more than 0.05 eV. The gas can also stay whole, as the adsorbed complex, and the barrier from that is unknown.", "values": [{"quantity": "barrier from the path's start to its end", "definition": "No saddle was found, in r²SCAN+rVV10. The other methods didn't test that.", "eV": {"r²SCAN+rVV10": 0.0}}, {"quantity": "adsorption energy", "definition": "The energy of the adsorbed complex less that of the reactants apart. It's negative where the gas binds, before it reacts. Only places near the reacting sites were searched.", "eV": {"r²SCAN+rVV10": -0.18, "HSE06-D3(BJ)": 0.38, "rev-vdW-DF2": -0.3, "RPBE": 0.33}, "agreement": "The slab's 3 methods with dispersion disagree on the sign, and span 0.68 eV, or 378% of r²SCAN+rVV10's value. RPBE, without dispersion, has the opposite sign to r²SCAN+rVV10.", "zero_point_term_to_add_eV": {"r²SCAN+rVV10": 0.02}}, {"quantity": "reaction energy", "definition": "The energy of the path's end less that of the reactants apart. It's negative where the step releases energy. The product is the minimum in which this path ends, and may not be the lowest.", "eV": {"r²SCAN+rVV10": -5.29, "HSE06-D3(BJ)": -4.86, "rev-vdW-DF2": -5.12, "RPBE": -4.28}, "agreement": "The slab's 3 methods with dispersion agree on the sign, and span 0.43 eV, or 8% of r²SCAN+rVV10's value. RPBE, without dispersion, has the same sign as r²SCAN+rVV10.", "zero_point_term_to_add_eV": {"r²SCAN+rVV10": 0.03}}], "states": {"about": "All of these are r²SCAN+rVV10's, unless a key names another method. An atom's number is its place in the cell, and a bonded neighbour is any atom within about 1.3 times the sum of the covalent radii, which at a saddle can be a mere contact. Energies count from the surface before the step, with any arriving gas far away. A slab's gap and edges are those of the whole thin slab at its k-points, surface states and underside included, so they aren't the material's own. Those points omit Γ, so they can overstate even the slab's gap, and serve only to compare states. Where a molecule has no bound empty level, its LUMO is a state of its box. The dipole is the whole cell's, and is positive where its positive end is on top. Bader's charges are left out where their basins were doubtful, and on a slab with covalent bonds between like atoms, where their signs can mislead. Hirshfeld's are on another scale, and are usually several times smaller. ", "in_order": [{"state": "the surface before the step", "is": "a minimum", "lengths_Å": {"Ge49–Ge52": 2.52}, "bonded_neighbours_Å": {"Ge49": "Cl73 2.15, Ge41 2.45, Ge42 2.45, Ge52 2.52", "Ge52": "Cl76 2.15, Ge44 2.45, Ge45 2.45, Ge49 2.52"}, "hirshfeld_charges_e": {"Ge49": 0.12, "Ge52": 0.12}, "gap_eV": {"r²SCAN+rVV10": 1.32, "HSE06-D3(BJ)": 1.69}, "band_edges_from_the_vacuum_eV": {"r²SCAN+rVV10": {"highest_filled": -6.41, "lowest_empty": -5.1}, "HSE06-D3(BJ)": {"highest_filled": -6.68, "lowest_empty": -4.99}}, "dipole_e_Å": -1.15}, {"state": "the arriving gas", "is": "a molecule of F₂", "lengths_Å": {"F81–F82": 1.4}, "bonded_neighbours_Å": {"F81": "F82 1.40", "F82": "F81 1.40"}, "hirshfeld_charges_e": {"F81": 0.0, "F82": 0.0}, "homo_lumo_gap_eV": {"r²SCAN+rVV10": 4.66, "HSE06-D3(BJ)": 7.13}}, {"state": "the adsorbed complex", "is": "a minimum off the path, the lowest that was found with the gas whole, which may lie at another site", "energy_eV": -0.18, "lengths_Å": {"F81–F82": 1.55, "F81–Cl80": 2.41, "F82–Cl76": 2.42}, "bonded_neighbours_Å": {"Cl76": "Ge52 2.18", "Cl80": "Ge56 2.18", "F81": "F82 1.55", "F82": "F81 1.55"}, "hirshfeld_charges_e": {"Cl76": -0.05, "Cl80": -0.05, "F81": -0.07, "F82": -0.07}, "gap_eV": {"r²SCAN+rVV10": 0.48, "HSE06-D3(BJ)": 1.14}, "dipole_e_Å": -1.2}, {"state": "the path's start", "is": "a minimum", "energy_eV": -0.14, "lengths_Å": {"F81–F82": 1.42, "Ge49–F81": 4.37, "Ge52–F82": 4.76, "Ge49–Ge52": 2.52}}, {"state": "the path's end", "is": "a minimum", "energy_eV": -5.29, "lengths_Å": {"F81–F82": 2.62, "Ge49–F81": 4.65, "Ge52–F82": 1.85, "Ge49–Ge52": 2.51}, "bonded_neighbours_Å": {"Ge49": "Cl73 2.15, Ge42 2.43, Ge41 2.46, Ge52 2.51", "Ge52": "F82 1.85, Cl76 2.15, Ge44 2.47, Ge49 2.51, Ge45 2.70", "F81": "Ge56 1.93, Ge51 1.94", "F82": "Ge52 1.85"}, "hirshfeld_charges_e": {"Ge49": 0.12, "Ge52": 0.21, "F81": -0.14, "F82": -0.26}, "gap_eV": {"r²SCAN+rVV10": 1.08, "HSE06-D3(BJ)": 1.43}, "dipole_e_Å": -1.16, "other_bonds_since_the_reactants": "Ge51–F81 and Ge56–F81 formed, and Ge51–Ge56 parted"}]}, "structures": {"about": "Positions in Å of the reacting groups and the atoms that hold them, with the vacuum along +z. The minima and saddles are r²SCAN+rVV10's. The slab is periodic in its plane, so two bonded atoms may be printed a cell apart.", "the path's start": "Ge41 4.30 4.19 14.04; Ge42 7.13 7.01 14.02; Ge44 7.01 1.48 14.03; Ge45 9.83 4.31 14.03; Ge49 6.18 5.14 15.29; Ge51 5.14 0.52 15.29; Ge52 7.96 3.36 15.29; Ge56 3.35 2.30 15.28; Cl73 5.66 5.70 17.30; Cl76 8.50 2.83 17.31; F81 5.01 2.87 18.83; F82 6.15 2.92 19.67", "the path's end": "Ge41 4.37 4.27 14.03; Ge42 7.16 7.05 14.02; Ge44 7.10 1.50 14.05; Ge45 9.66 4.16 14.21; Ge49 6.16 5.28 15.38; Ge51 5.50 0.09 15.24; Ge52 7.61 3.25 15.71; Ge56 2.95 2.69 15.24; Cl73 5.41 5.98 17.26; Cl76 8.90 2.94 17.41; F81 4.01 1.19 15.82; F82 6.08 2.62 16.55"}, "notes_on_the_results": {"doubts": ["By the path's end, Ge51–Ge56 parted too. The search didn't ask for that, and the energies include it."]}, "run_times": ["search for the step's paths with the learned potential PET-MAD and D3(BJ), 2 runs (82 atoms): 1,215 to 5,798 s each on 16 vCPUs (AMD EPYC, Intel Xeon).", "starts for a second search with the learned potential PET-MAD and D3(BJ), 2 runs (82 atoms): 177 to 269 s each on 8 vCPUs (AMD EPYC).", "searches for saddles and their ends with a learned potential, and not DFT, 2 runs (82 atoms): 84 to 193 s each on one shared H100.", "search for the lowest product with the learned potential PET-MAD and D3(BJ) (82 atoms): 339 s on 16 vCPUs (Intel Xeon).", "r²SCAN+rVV10 relaxation in VASP, with the learned potential PET-MAD choosing the steps (80 atoms): 641 s on 16 vCPUs (AMD EPYC).", "r²SCAN+rVV10 single point in VASP, after a rough start in RPBE, 14 runs (80 to 82 atoms): 272 to 5,181 s each on 32 vCPUs (AMD EPYC, Intel Xeon).", "r²SCAN+rVV10 relaxation of a molecule in VASP, with the learned potential PET-MAD choosing the steps (2 atoms): 123 s on 8 vCPUs (AMD EPYC).", "r²SCAN+rVV10 single point of a molecule in VASP, after a rough start in RPBE (2 atoms): 95 s on 8 vCPUs (AMD EPYC).", "r²SCAN+rVV10 relaxation in VASP, with the learned potential PET-MAD choosing the steps, 7 runs (80 to 82 atoms): 396 to 1,077 s each on 32 vCPUs (AMD EPYC, Intel Xeon).", "rev-vdW-DF2 single point of a molecule in VASP, after a rough start in RPBE (2 atoms): 82 s on 8 vCPUs (AMD EPYC).", "RPBE single point of a molecule in VASP, after a rough start in RPBE (2 atoms): 48 s on 8 vCPUs (AMD EPYC).", "HSE06-D3(BJ) single point of a molecule in VASP, after a rough start in RPBE (2 atoms): 30 s on 8 vCPUs (AMD EPYC).", "rev-vdW-DF2 single point in VASP, after a rough start in RPBE, 6 runs (80 to 82 atoms): 249 to 4,675 s each on 16 vCPUs (AMD EPYC, Intel Xeon).", "RPBE single point in VASP, after a rough start in RPBE, 6 runs (80 to 82 atoms): 270 to 1,783 s each on 16 vCPUs (AMD EPYC, Intel Xeon).", "HSE06-D3(BJ) single point in VASP, after a rough start in RPBE, 6 runs (80 to 82 atoms): 550 to 1,136 s each on 32 vCPUs (AMD EPYC, Intel Xeon).", "r²SCAN+rVV10 force constants by finite differences in VASP, 5 runs (80 to 82 atoms): 5,096 to 8,427 s each on 32 vCPUs (AMD EPYC, Intel Xeon).", "r²SCAN+rVV10 force constants by finite differences in VASP (2 atoms): 323 s on 8 vCPUs (AMD EPYC).", "r²SCAN+rVV10 search for saddles and their ends in VASP, with the learned potential PET-MAD choosing the steps, 2 runs (82 atoms): 27,362 to 31,894 s each on 32 vCPUs (AMD EPYC).", "search for open lines to the bond with the learned potential PET-MAD and D3(BJ) (82 atoms): 286 s on 16 vCPUs (Intel Xeon).", "r²SCAN+rVV10 search for a direct attack in VASP, with the learned potential PET-MAD choosing the steps (82 atoms): 6,354 s on 32 vCPUs (AMD EPYC).", "search for an intact product with the learned potential PET-MAD and D3(BJ) (82 atoms): 271 s on 16 vCPUs (AMD EPYC)."]}